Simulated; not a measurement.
{"formula": "C5H3BrO2", "space_group": "P2_1/c", "property": "effective masses", "method": {"name": "r²SCAN+rVV10 without spin–orbit coupling or phonons, as the bare bands' conductivity masses, averaged over each edge's carriers at 300 K", "program": "The DFT code and BoltzTraP2 26.3.1"}, "notes": ["A carrier's mass is the harmonic mean over directions.", "The distance to the next band is the least at one k-point, among the states within 0.1 eV of the edge.", "Values are capped at 50 mₑ. A heavier mass is only rough, and the interpolation's noise can make it far too light.", "Coordinates of k are in the reciprocal axes of the conventional cell.", "The remaining notes are on the crystal's structure and ground state.", "In a crystal of molecules, the gap in r²SCAN+rVV10 was typically 35 to 45% narrower than by G₀W₀ in our tests."], "structure": {"cell": {"a": 7.93, "b": 5.863, "c": 13.121, "beta": 121.91}, "sites": [["C", "4e", 0.1361, 0.2416, 0.4821], ["C", "4e", 0.1666, 0.0954, 0.4131], ["C", "4e", 0.2155, 0.1959, 0.6065], ["C", "4e", 0.2746, 0.6088, 0.9639], ["C", "4e", 0.3505, 0.6533, 0.0813], ["H", "4e", 0.0521, 0.1024, 0.9448], ["H", "4e", 0.1108, 0.1333, 0.3197], ["H", "4e", 0.4369, 0.6988, 0.6304], ["O", "4e", 0.2014, 0.1886, 0.1785], ["O", "4e", 0.324, -0.007, 0.6506], ["Br", "4e", 0.3087, 0.6885, 0.3648]], "relaxed_in": "r²SCAN+rVV10", "starting_structure": "a measured one from the Crystallography Open Database"}, "values": {"electron_mass_mₑ": 3.2, "electron_masses_by_direction_mₑ": {"along a": 1.8, "along b": 2.6, "normal to the ab plane": "over 50"}, "electron_density_of_states_mass_mₑ": 5.6, "effective_density_of_conduction_states_at_300_K_per_cm3": 3.3e+20, "conduction_bottom_at": "zone-boundary point k = (0.5, 0.5, −0.5)", "distance_to_the_next_conduction_band_eV": 0.0, "hole_mass_mₑ": 6.0, "hole_masses_by_direction_mₑ": {"along b": 4.3, "at 15° from c": 4.7, "at 15° from the normal to the bc plane": 20}, "hole_density_of_states_mass_mₑ": 5.6, "effective_density_of_valence_states_at_300_K_per_cm3": 3.3e+20, "valence_top_at": "Γ", "distance_to_the_next_valence_band_eV": 0.0}, "ground_state": {"method": "r²SCAN+rVV10", "program": "dft", "energy_above_hull_meV_per_atom": 326, "magnetic_order": "none"}, "notes_on_the_results": {"notes": ["Electrons, whose edge lies at the zone-boundary point k = (0.5, 0.5, −0.5): 1.79 mₑ along a, 2.60 along b and 120 normal to the ab plane, with a harmonic mean of 3.16. Their density-of-states mass, with all bands and valleys, is 5.60 mₑ. Two bands meet at the edge, to within 5 meV.", "The remaining notes are on the crystal's structure and ground state.", "Its volume ends 6% smaller than in the measured structure from which it began. The calculation leaves out thermal and zero-point expansion.", "Another structure of this formula, a measured one (COD 4027137) in space group Pna2_1, made of separate C₅H₃O₂Br molecules whose atoms are bonded differently, lies 10 meV per atom below the crystal."], "on_the_method": {"known_error": "We have no test on crystals of molecules or on bands as narrow as its electrons' and holes', whose masses depend strongly on the functional, and whose real carriers often hop as small polarons."}}, "run_times": {"this_property": ["r²SCAN+rVV10 single point with band energies, 5 runs (44 atoms, 18 k-points): from 12 s (bands at 35 k-points) to 34 s (bands at 196 k-points) on 16 vCPUs (AMD EPYC), summing to 2.4 min.", "BoltzTraP2, band interpolation and Boltzmann transport (44 atoms, 8 bands, 422 irreducible k-points): 3 s on 4 vCPUs (Intel Xeon).", "Together these used 38 vCPU-minutes."]}}